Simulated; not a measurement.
{"formula": "AlV3O9", "space_group": "C2/c", "property": "point defect", "of": {"defect": "interstitial O"}, "method": {"name": "r²SCAN supercell at one k-point, searched from several starting structures in PBEsol, corrected for its size, and set against HSE06's band edges", "program": "VASP 6.6.1, with our DFT code for the band edges and the permittivity, and pydefect 0.10.1 for the correction"}, "notes": ["Charges from +2 to −2 were calculated, in a supercell of 78 atoms whose images lie 9.8 Å apart. There, at one mean-value k-point, away from Γ, VASP relaxed 16 defect structures with PBEsol, and then, with r²SCAN, the best at each charge that the defect held. A relaxation stops, often at its first step in the second functional, once it is predicted to gain under 4 meV more in the first or 8 meV in the second, and that gain is counted. One that runs out of steps may have up to 50 meV left. The size correction (after Kumagai and Oba) uses a static permittivity of 8.2 to 9.3 by axis.", "The remaining notes are on the crystal's structure and ground state.", "In our tests on thirteen oxides of pentavalent V, the gap in r²SCAN was from 13% narrower than the measured one to 30% wider, and more often wider."], "caution": "Some of these results are doubtful; see the notes after them.", "structure": {"cell": {"a": 13.834, "b": 6.854, "c": 9.838, "beta": 125.85}, "sites": [["Al", "4c", 0.25, 0.25, 0], ["V", "4e", 0, 0.4858, 0.25], ["V", "8f", 0.1248, 0.1031, 0.1823], ["O", "4a", 0, 0, 0], ["O", "8f", 0.0734, 0.3337, 0.1939], ["O", "8f", 0.1033, 0.3762, 0.9076], ["O", "8f", 0.1693, 0.0355, 0.8476], ["O", "8f", 0.2333, 0.1294, 0.1586]], "relaxed_in": "r²SCAN", "starting_structure": "a calculated one from the Alexandria database"}, "values": {"host_band_gap_eV": 3.9, "stable_charges": [2, 1, 0, -2], "transition_levels": [{"charges": "+2/+1", "above_valence_band_eV": 0.01, "below_conduction_band_eV": 3.88}, {"charges": "+1/0", "above_valence_band_eV": 1.81, "below_conduction_band_eV": 2.09}, {"charges": "0/-2", "above_valence_band_eV": 2.26, "below_conduction_band_eV": 1.64}], "formation_energy_with_fermi_level_at_valence_band_top_eV": {"+2": 0.5, "+1": 0.51, "0": 2.32, "-2": 6.84}, "formation_energy_with_fermi_level_in_mid_gap_eV": 2.32, "growth_for_these_energies": {"favours_the_defect": "most", "chemical_potentials_from_elements_at_0_K_eV": {"O": -1.1}, "in_equilibrium_with": ["the phases into which the crystal would decompose, in its place", "O₂ gas at 1000 K and 1 bar"]}, "opposite_growth": {"chemical_potentials_from_elements_at_0_K_eV": {"O": -1.4}, "in_equilibrium_with": ["the phases into which the crystal would decompose, in its place", "solid V₂O₅ from our own calculations", "solid V₆O₁₃ from the Materials Project"], "adds_to_formation_energy_eV": 0.3}, "unpaired_electrons": {"+2": 0, "+1": 1, "0": 0, "-2": 0}, "capture_of_a_carrier": {"charge_before": 1, "captures": "electron", "zero_phonon_line_eV": 2.09, "relaxation_energy_eV": 0.84, "mean_phonon_energy_meV": null, "huang_rhys_factor": null, "classical_barrier_to_nonradiative_capture_eV": null, "emission_peak_if_radiative_eV": 1.25, "emission_width_at_300_K_eV": 0.72}}, "ground_state": {"method": "r²SCAN", "program": "our DFT code", "energy_above_hull_meV_per_atom": 7, "magnetic_order": "none"}, "notes_on_the_results": {"notes": ["Aligned by the mean electrostatic potential, HSE06's valence-band top lies 0.72 eV below r²SCAN's, and its conduction-band bottom 0.48 eV above r²SCAN's, whose gap is 2.70 eV with the supercell's settings. Unless it is said below, a deep level stays put while those edges move, so its depth changes by that edge's shift.", "The level (0/−2) takes more than one electron at once (negative U), and there the charge −1 lies 0.49 eV higher with its hole self-trapped (and its self-interaction taken out).", "At a charge of −2, it has 2 V at 1.73 to 1.93 Å, and one V atom has moved 0.9 Å towards it. At a charge of 0, it has 1 O at 1.48 Å, and one O atom has moved 0.8 Å away from it. At a charge of +1, with one unpaired electron and 89% of the atoms' spin on two O, it has 1 O at 1.34 Å. At a charge of +2, it has 2 O at 1.45 to 1.48 Å.", "These energies put the crystal 7 meV per atom above its competing phases of other formulas, which is within the functional's error, so it is taken as level with them, which narrows the chemical potentials' range or fixes them. From its element at 0 K, whatever else that would form, it costs 1.10 eV less.", "At a charge of +1 the defect can capture an electron from the conduction-band bottom, which frees 2.09 eV. The atoms then rearrange, by 16.3 amu^½ Å in mass-weighted distance, and give 0.84 eV to phonons, so the emission peaks at 1.25 eV. Of that relaxation, 0.27 eV is the correction for the cell's size, mostly for the ions' polarisation beyond it. The motion and its forces are only those within the cell. An atom moves by 1.5 Å or more, so that distance is too long if a like site lies nearer. By the forces that set off that motion, the phonons' mean energy is 107 meV, and so the Huang–Rhys factor is 7.9. That makes the band 0.71 eV wide at half its height in the cold, and 0.72 eV at 300 K. The two states' parabolas cross 0.46 eV up, which is the classical barrier to capture without light. Any error in HSE06's gap passes into these energies. One pair of parabolas doesn't describe so long a move, so the phonons' energy, the Huang–Rhys factor and the barrier can't be trusted. The electron is taken from its band's edge, though by this method it first traps itself in this crystal, by 0.41 eV, which would lower the zero-phonon line by as much. In our tests in GaN, this method's emission peaks were 0.15 to 0.9 eV too low.", "That near the valence-band top, and at so high a charge, (+2/+1) may not lie in the gap at all, given the error of the correction for the cell's size.", "With the Fermi level at the valence-band top, the formation energy is 5.08 eV at a charge of −1. By these runs that charge is never stable.", "O₂ is taken as no richer than at 1000 K and 1 bar, and all else is at 0 K. With the Fermi level less than 0.48 eV below the conduction-band bottom its energy is below zero, so it would form until it had pushed the Fermi level back.", "The level (+2/+1) lies inside r²SCAN's own valence band, and would leave the gap if it moved with that edge to HSE06's. By this method, the last hole at a charge of +2 is bound hardly more deeply, if at all, than one that traps itself in the perfect crystal, which gains 0.43 eV with its self-interaction avoided. So it may belong or pass to the host, and that charge may not be stable. Each charge's spin was chosen at a k-point that splits degenerate levels, and in PBEsol unless another came close there, so a higher one may be the true one. Only its likeliest places were calculated, so a lower one may have been missed. Only the nearest neighbours are listed, so longer bonds may be left out. In such a compound of V, HSE06's gap may be too wide as well as too narrow, and the levels' depths err with it. The edges' error also passes into the formation energies of charged states, and of those with a shallow or localised carrier."], "on_the_method": {"known_error": "This sort of defect wasn't checked systematically, but donors' levels deeper than 0.1 eV were 0.4 eV from measured ones on average, and anion vacancies' 0.6 eV; formation energies were 0.5 eV off for Schottky and Frenkel pairs, nearly all in halides, and a like calculation of neutral oxygen vacancies was 0.8 eV off."}}, "run_times": {"this_property": ["Our DFT code, r²SCAN single point (26 atoms, 30 k-points): 6 s on 4 vCPUs (AMD EPYC 9R45).", "Our DFT code, HSE06 single point with band energies (26 atoms, 30 k-points, bands at 2 k-points): 2.6 min on 16 vCPUs (AMD EPYC).", "Our DFT code, r²SCAN single point with band energies (26 atoms, 60 k-points, bands at 4 k-points): 9 s on 16 vCPUs (AMD EPYC).", "Our DFT code, r²SCAN DFPT Γ-point phonons, permittivity and Born charges with their ground state (26 atoms, 45 k-points, further k-points of its own for the field's response): 61 s on 16 vCPUs (AMD EPYC).", "pydefect, finite-size charge corrections, 25 runs: 1 to 4 s each on 4 vCPUs, summing to 65 s.", "Its runs, timed or not, include those on the perfect crystal, and any on an element, but not those behind its hull of competing phases."]}}